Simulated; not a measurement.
{"formula": "Y6As2TeS3", "space_group": "C2/m", "property": "electric field gradients and quadrupole couplings", "method": {"name": "r²SCAN", "program": "dft", "known_error": "In our tests on 74 crystals, 83 quadrupole couplings of various elements lay typically 10% from the measured ones, and within 25% four times in five, though small ones can be far off."}, "notes": ["The gradients are for atoms at rest. Vzz is the tensor's principal value of largest size. A coupling is the size of eQVzz/h, for the isotope's tabulated quadrupole moment Q (Stone, IAEA, INDC(NDS)-0833, 2021). A site's number counts its element's sites in the structure's order.", "Spin–orbit coupling is left out, which can move the gradients at and beside Te. In our tests it moved some heavy elements' by next to nothing, and Bi's in Bi₂Se₃ by over half."], "caution": "Some of these results are doubtful; see the notes after them.", "structure": {"cell": {"a": 17.65, "b": 4.052, "c": 8.132, "beta": 102.84}, "sites": [["Y", "4i", 0.167, 0, 0.5836], ["Y", "4i", 0.1766, 0, 0.0901], ["Y", "4i", 0.4994, 0, 0.7214], ["As", "4i", 0.3334, 0, 0.6672], ["Te", "2a", 0, 0, 0], ["S", "2c", 0, 0, 0.5], ["S", "4i", 0.3365, 0, 0.1669]], "relaxed_in": "r²SCAN", "starting_structure": "a calculated one from the Alexandria database"}, "values": {"sites": {"Y1": {"Vzz_1e21_V_per_m2": 0.66, "asymmetry": 0.36}, "Y2": {"Vzz_1e21_V_per_m2": 0.82, "asymmetry": 0.91}, "Y3": {"Vzz_1e21_V_per_m2": 0.32, "asymmetry": 0.68}, "As": {"Vzz_1e21_V_per_m2": 1.45, "asymmetry": 0.47, "Vzz_axis": "at 48° to its shortest bond (to Y)", "isotope": "75As", "quadrupole_coupling_size_MHz": 10.9, "highest_NQR_line_MHz": 5.64}, "Te": {"Vzz_1e21_V_per_m2": 3.07, "asymmetry": 0.33}, "S1": {"Vzz_1e21_V_per_m2": 1.79, "asymmetry": 0.46, "isotope": "33S", "quadrupole_coupling_size_MHz": 3.0, "highest_NQR_line_MHz": 1.55}, "S2": {"Vzz_1e21_V_per_m2": -1.58, "asymmetry": 0.12, "isotope": "33S", "quadrupole_coupling_size_MHz": 2.66, "highest_NQR_line_MHz": 1.33}}}, "ground_state": {"method": "r²SCAN", "program": "dft", "energy_above_hull_meV_per_atom": 40, "magnetic_order": "none"}, "notes_on_the_results": {"notes": ["At As, a coarser mesh of k-points changes the gradient by 6%.", "By Löwdin's projections, As's p orbital along the axis of Vzz holds 1.35 electrons, and the two across it 1.36 each on average. These counts move charge from anions to cations, so they compare only between sites with like neighbours, and to about 0.03 electron. In our tests an imbalance of under 0.2 electron followed the gradient poorly.", "At Y1, Y2, Y3, Te, S1 and S2, a coarser mesh of k-points may change the gradient by up to a quarter, or by 0.04 × 10²¹ V/m² where it is small.", "Where the asymmetry is near 1, Vzz's sign and axis say little."]}, "run_times": {"this_property": ["r²SCAN single point with electric field gradients, 2 runs (12 atoms): 14 s (288 k-points) and 25 s (756 k-points) on 16 vCPUs (AMD EPYC).", "r²SCAN single point (12 atoms, 288 k-points): 17 s on 16 vCPUs (AMD EPYC).", "Together these used 15 vCPU-minutes."]}}